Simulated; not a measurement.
{"formula": "SrFeZnGa2", "space_group": "P4/mmm", "property": "orbital make-up of the electronic states", "method": {"name": "r²SCAN, with Löwdin's projections of the states", "program": "our DFT code", "known_error": "In our tests on 61 crystals, our DFT code and VASP agreed within 0.05 eV on a centre and 1 point on a share nine times in ten, but another choice of orbitals often changes a share by 10 to 60% of itself, and typically moves a centre by 0.1 eV, or by 0.3 for an early metal's d and 0.7 for a metal's p."}, "notes": ["Our DFT code projects the states on free atoms' orbitals, made orthogonal by Löwdin's method, and our own script averages over energy, so counts and shares are approximate.", "A shell's centre is the mean energy of the middle 80% of its filled states, over all its element's atoms, and its marks are the means around their 10% and 90% points. Its count includes its share of the bonds, so a formally empty shell has one too.", "In our tests against measurement (in arXiv:1505.05245 and arXiv:2007.11150), r²SCAN put the d states of Zn and Cd 1.6 to 3.2 eV too high.", "Energies are from the Fermi level, and states are counted down to −12 eV, or −17 for Zn 3d, Ga 4s and Ga 4p. A shell may have gaps between its marks, so its centre is a mean and needn't be a level. Weight in a distant band can pull a mark far out, and the centre too.", "Densities of states are of both spins, and are converged to about 5%, except beside narrow peaks and in dips. Those at the Fermi level are averaged over about 0.1 eV, so beside a steep edge they take in its tail.", "The rest of the states lies in shells that aren't named, such as most elements' outer s, or in no orbital, as between the atoms. Most metals' empty p shells aren't projected on, so their neighbours' counts and shares take in part of that weight.", "The empty d shell of Sr is projected on for the shares, and not for the counts.", "The d shell of Sr is wide enough to take in part of the neighbours' states, so its weight at the Fermi level can be too high.", "The remaining notes are on the crystal's structure and ground state.", "r²SCAN puts the magnetic metals Cr, Fe and Co too low in energy beside many of their compounds, so one that has been made can seem unstable, most of all where that element is among its competing phases.", "r²SCAN can give a metal moments that are too large, or that the real one lacks, and can choose the wrong order."], "values": {"filled_shells": {"Fe 3d": {"electrons_per_atom": 7.0, "centre_eV": -2.6, "lower_mark_eV": -4.0, "upper_mark_eV": -1.2}, "Zn 3d": {"electrons_per_atom": 10.0, "centre_eV": -7.37, "lower_mark_eV": -7.5, "upper_mark_eV": -7.2}, "Ga 4s": {"electrons_per_atom": 1.4, "centre_eV": -6.4, "lower_mark_eV": -8.5, "upper_mark_eV": -3.7}, "Ga 4p": {"electrons_per_atom": 2.6, "centre_eV": -2.63, "lower_mark_eV": -6.3, "upper_mark_eV": -1.0}}, "states_at_the_fermi_level_per_eV_per_atom": 0.12, "mean_states_per_eV_per_atom_in_ranges_from_the_fermi_level": {"−1.5 to 0 eV": 0.44, "−0.3 to 0 eV": 0.092, "0 to 0.3 eV": 0.31, "0 to 1.5 eV": 0.53}, "shares_at_the_fermi_level_percent": {"Sr 4d": 45, "Ga 4p": 29, "Fe 3d": 15, "Ga 4s": 1, "Zn 3d": 1, "the rest": 9}, "states_at_the_fermi_level_per_eV_per_atom_of_its_element": {"Sr 4d": 0.28, "Fe 3d": 0.092, "Zn 3d": 0.004, "Ga 4s": 0.004, "Ga 4p": 0.086}}, "structure": {"cell": {"a": 4.631, "c": 4.762}, "sites": [["Sr", "1a", 0, 0, 0], ["Fe", "1d", 0.5, 0.5, 0.5], ["Zn", "1c", 0.5, 0.5, 0], ["Ga", "2e", 0, 0.5, 0.5]], "relaxed_in": "r²SCAN", "starting_structure": "a calculated one from the Alexandria database"}, "ground_state": {"method": "r²SCAN", "program": "our DFT code", "energy_above_hull_meV_per_atom": 146, "magnetic_order": "antiferromagnetic"}, "notes_on_the_results": {"notes": ["Within 1.5 eV of the Fermi level the density of states, per eV and atom and averaged over about 0.1 eV, is highest (1.07) at −1.30 eV. It stays above half of that from −2.33 to −1.02 eV, which reaches beyond those 1.5 eV. Within 1.5 eV of the Fermi level it is lowest (0.090) at −0.15 eV."]}, "run_times": {"this_property": ["Our DFT code, r²SCAN single point with density of states, 2 runs (10 atoms, 8×8×8 k-mesh, 14×14×14 k-mesh for the density of states, spin-polarised): 24 to 28 s each on 16 vCPUs (AMD EPYC).", "Of these, the runs added for the analysis of the shells (methods run: r²SCAN) used 7.5 vCPU-minutes.", "Of these, the runs added for the analysis of the Fermi level (methods run: r²SCAN) used 6.4 vCPU-minutes.", "A calculation may also rest on runs that weren't added for it."]}}